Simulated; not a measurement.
{"formula": "ScS", "space_group": "Fm-3m", "property": "electron–phonon coupling and superconductivity", "method": {"name": "Harmonic phonons and their coupling to the electrons by linear response in r²SCAN, without spin–orbit coupling, and then the isotropic Eliashberg equations, with an assumed μ* of 0.13, the conventional value (arXiv:cond-mat/9604124), which we take at the phonons' root mean square energy", "program": "dft", "known_error": "In our tests on 39 superconductors it gave 0.3 to 5.5 times the measured transition temperature, and typically 1.3 times, on 20 its λ was typically 1.5 times the value inferred from experiment, and a few metals that hardly superconduct, or don't, got transitions of up to 12 K."}, "notes": ["The mesh of phonons stands for a supercell 15 Å wide. The electrons' smearing of 0.4 eV, with which the phonons were calculated, can hide a weak charge-density wave. For the sums over the Fermi surface, the phonons and their coupling were interpolated onto a much denser mesh.", "Spin fluctuations are left out, and if they are strong here they would lower the transition, or remove it.", "Our own script gets the gap at 0 K, which is Δ and not 2Δ, from the isotropic transition by Mitrović's fit, the coherence length from that gap, and the penetration depth from λ and the plasma energy, as means over directions for a crystal without defects.", "The remaining notes are on the crystal's structure and ground state.", "A real form can lie above another if it is made at high pressure or temperature. DFT can also misrank two forms, as r²SCAN puts rutile above anatase, and hcp Co above bcc."], "caution": "Some of these results are doubtful; see the notes after them.", "values": {"electron_phonon_coupling_lambda": 0.89, "lambda_by_the_element_that_moves": {"Sc": 0.72, "S": 0.17}, "three_lowest_branches_share_of_lambda_percent": 89, "most_strongly_coupled_share_of_the_zone_that_gives_half_of_lambda_percent": 25, "superconducting_temperature_K": 8.5, "superconducting_temperature_at_other_mu_star_K": {"0.10": 10, "0.16": 6.7}, "superconducting_temperature_anisotropic_K": 9.2, "superconducting_temperature_by_mcmillans_formula_K": 8.8, "superconducting_temperature_by_allen_and_dynes_formula_K": 9.2, "superconducting_gap_meV": 1.4, "gap_spread_percent": 54, "london_penetration_depth_nm": 40, "coherence_length_nm": 62, "sommerfeld_coefficient_with_phonon_enhancement_mJ_per_K2_per_mol_of_formula_units": 4.6, "states_of_both_spins_at_fermi_level_per_eV_per_atom": 0.51, "plasma_energy_eV": 6.7, "root_mean_square_fermi_speed_1e6_m_per_s": 0.77, "coupling_weighted_logarithmic_mean_phonon_energy_meV": 16, "coupling_weighted_root_mean_square_phonon_energy_meV": 19, "lambda_times_mean_square_phonon_energy_meV2": 330, "phonon_energy_below_which_half_of_lambda_lies_meV": 15, "highest_phonon_energy_meV": 41}, "measured": ["The measured electron–phonon coupling is 0.61, by McMillan's formula from the critical temperature, from the heat capacity, on a polycrystal (Arushi et al., arXiv:2203.16458, 2022).", "The measured superconducting critical temperature is 4.8 K, by specific heat, on a polycrystal (Arushi et al., arXiv:2203.16458, 2022).", "The measured Sommerfeld coefficient is 5.17 mJ/K² per mole of formula units, below 9 K, from the specific heat, on a polycrystal (Arushi et al., arXiv:2203.16458, 2022).", "The coupling isn't measured directly. It is fitted to a tunnelling spectrum, or worked out from the critical temperature with an assumed Coulomb repulsion.", "A measured coefficient includes the enhancement of the electrons' mass by phonons and by spin fluctuations.", "Measured: Sommerfeld coefficient 2.58 mJ/(K² mol of atoms) (below 9 K, from the specific heat, on a polycrystal).", "Measured: electron–phonon coupling constant 0.61 (rocksalt, ceramic, by McMillan's formula, specific heat with McMillan formula)."], "structure": {"cell": {"a": 5.209}, "sites": [["Sc", "4a", 0, 0, 0], ["S", "4b", 0.5, 0.5, 0.5]], "relaxed_in": "r²SCAN", "starting_structure": "a calculated one from the Materials Project"}, "ground_state": {"method": "r²SCAN", "program": "dft", "energy_above_hull_meV_per_atom": 16, "magnetic_order": "none"}, "notes_on_the_results": {"notes": ["The anisotropic transition temperature is from equations that let the gap vary over the Fermi surface, and follow the density of states away from the Fermi level. At a quarter of that temperature, the middle 90% of the states at the Fermi level have gaps of 0.92 to 1.70 meV, a spread of 54% of their mean.", "With an eighth of the points on the mesh for the Fermi surface, λ comes out 2% lower, and the transition 0.3 K lower. The full mesh's density of states is within 3% of the converged one. The phonons' own mesh wasn't refined.", "The remaining notes are on the crystal's structure and ground state.", "The crystal lies 16 meV per atom above another structure of this formula, one built by analogy with a form of ScTe, in space group P6_3/mmc."]}, "run_times": {"this_property": ["r²SCAN single point (2 atoms, 6×6×6 k-mesh): 4 s on 4 vCPUs (AMD EPYC).", "r²SCAN relaxation, 2 runs (2 atoms, 2 steps): 5 s (14×14×14 k-mesh) and 5 s (18×18×18 k-mesh) on 4 vCPUs (AMD EPYC).", "r²SCAN DFPT electron–phonon coupling with its ground state, Boltzmann resistivity and Eliashberg equations (2 atoms, 12×12×12 k-mesh, 4×4×4 q-mesh, 32×32×32 fine k- and q-mesh): 8.4 min on 16 vCPUs (AMD EPYC).", "Together these used 2.3 vCPU-hours."]}}